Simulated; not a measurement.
{"material": "amorphous SiO₂/largely crystalline HfO₂ with an oxide layer of 75% Tb and 25% Pr", "family": "dipole layers between amorphous silica and largely crystalline hafnia", "design": {"dopant": "Pr", "codopant": "Tb", "share": 75}, "added_cations_1e14_per_cm2": {"Pr": 1.81, "Tb": 5.44}, "method": "Learned potentials made this structure. NEP89 quenched the two films, and PET-MAD relaxed them, and then, with every mass set to 25 u, melted the middle of the stack at 5000 K, held it at 3200 K for 4.5 ps, cooled it to 1400 K in 9 ps and then to 100 K, and relaxed it. r²SCAN in our DFT code at 500 eV (PAW, Γ point, dipole correction) then relaxed it for up to 12 steps, towards 0.12 eV/Å. Atoms tagged 0 stayed where the potentials put them, and those tagged 2 moved as one body. The undoped stacks' and crystalline oxides' values were calculated beforehand in our DFT code, with the same PAW files. A threshold shift is the vacuum step of a blank, which is the same stack with a layer of HfO₂, less this stack's. The learned potential is poor for open 4f shells, so it melted La in place of Pr, and only the DFT relaxation tells the two apart. There Pr is trivalent, with its 4f electrons held in the core, so their levels are left out of the gap. The learned potential is poor for open 4f shells, so it melted Y in place of Tb, and only the DFT relaxation tells the two apart. There Tb is trivalent, with its 4f electrons held in the core, so their levels are left out of the gap.", "check_against_measurements": "This method missed its check: for six elements, differences between mean shifts were 0.32 V off, where 0.25 was allowed and predicting no change gives 0.44. That supports a large change's direction, and not its size. The other quantities are unchecked. No measured shift was compared for Pr. No measured shift was compared for Tb.", "limits": "There is no silicon channel, gate metal or fixed charge, and the layer was put at the interface by hand. The potentials have no explicit long-range electrostatics. PET-MAD's energies favour large dipoles more than r²SCAN's do, so it probably exaggerates differences between layers. The slab's free faces can set its gap. The melt's height is fixed by an assumed volume for each oxide, which the added thickness mostly repeats.", "note": "This is one small glass. Its step scatters from glass to glass by 0.6 to 1.2 V, depending on the layer, so only the mean of many is a prediction. A state's shares are as our DFT code divides it among the atoms, and another division would give other shares.", "caution": "Some of these results are doubtful; see the notes after them.", "zero_of_the_shifts": "The blank only adds HfO₂ to HfO₂, which should shift nothing, yet its vacuum step lies 0.26 ± 0.05 V from that of the stack with no layer, for an unknown cause. So the zero of these shifts is unsure by about that much, and those from the blank were mostly more negative than the measured ones.", "threshold_shift_of_all_cells_V": {"mean": -0.464, "standard_error": 0.074, "cells": 128, "mean_from_the_stack_with_no_layer": -0.199}, "r2SCAN": {"vacuum_step_hafnia_less_silica_eV": -0.646, "slab_gap_eV": 3.478, "highest_filled_state_shares": {"O": 0.94, "Si": 0.0, "Hf": 0.05, "Tb": 0.01, "Pr": 0.0}, "lowest_empty_state_shares": {"O": 0.43, "Si": 0.05, "Hf": 0.01, "Tb": 0.05, "Pr": 0.46}, "threshold_shift_V": -0.583, "largest_force_left_eV_per_angstrom": 2.392, "dopants": {"Pr": {"effective_coordination_number": 5.38, "oxygen_bond_angstrom": 2.414, "share_of_its_oxygens_on_Si": 0.42, "share_of_its_oxygens_on_Hf": 0.5}, "Tb": {"effective_coordination_number": 5.29, "oxygen_bond_angstrom": 2.251, "share_of_its_oxygens_on_Si": 0.44, "share_of_its_oxygens_on_Hf": 0.56}}, "Si_O_Si_bridges": 42, "oxygens_on_one_Si": 13, "O_O_bonds": 0}, "structure_from_the_learned_potentials": {"cell_angstrom": [10.5, 10.5, 29.0], "elements": "O Si O O Si Si O O O O O Si O Si O Si O O Si O O O O Si Si O Si O Si O Si O O O Si Si O O Si O O O Si O Si O Si Si Si O O O Si Si O O O Si O O O O O O O Si O O O O O O O O O Hf Hf O O O O O O O O Hf O O O O O O O Hf O O O O O O Hf Hf O O O O Hf O Hf Hf O O O Hf Hf O O O O Hf O O O Hf O Hf O O O Hf Hf Hf O Hf O Hf O Hf Hf Hf Hf O O Hf O O O O Tb O O O O Tb Pr Tb O O O O Tb Pr Tb Tb", "tags": "10000011001001100010110110111100101010111001000100110000111000100000101021221112222212211222121221111221111112211112122111212222222222111122111111111111111111111111", "positions_angstrom": [[8.335, 9.578, 9.505], [5.124, 1.172, 6.122], [5.323, 3.706, 8.46], [8.865, 1.651, 5.824], [7.66, 2.62, 6.343], [10.136, 1.412, 6.795], [1.741, 8.369, 16.392], [3.476, 1.153, 10.13], [8.237, 4.099, 6.091], [4.528, 6.225, 8.466], [7.768, 8.138, 11.584], [8.641, 9.618, 7.951], [7.549, 8.554, 5.1], [5.856, 0.941, 14.509], [5.522, 6.539, 11.903], [0.167, 6.698, 8.486], [8.772, 8.165, 7.249], [3.753, 8.69, 8.927], [2.958, 10.195, 9.366], [9.89, 0.076, 7.673], [1.14, 0.809, 12.472], [6.072, 1.891, 13.143], [0.75, 8.021, 7.689], [6.718, 6.982, 10.949], [1.942, 6.999, 15.469], [2.434, 0.303, 7.985], [8.357, 9.584, 11.09], [7.576, 5.628, 10.549], [2.903, 2.686, 10.566], [3.486, 4.169, 9.937], [5.025, 7.752, 8.51], [9.002, 6.321, 5.281], [6.16, 1.928, 10.253], [10.246, 2.674, 7.823], [0.561, 0.135, 11.17], [6.013, 2.256, 8.656], [1.722, 6.573, 12.296], [3.163, 4.462, 7.062], [10.427, 2.587, 9.469], [9.452, 3.735, 10.052], [7.702, 0.436, 11.681], [3.552, 1.296, 5.741], [1.809, 5.321, 6.76], [3.318, 7.324, 14.677], [9.44, 5.14, 6.309], [1.423, 5.681, 8.313], [2.34, 0.419, 6.376], [8.547, 4.467, 11.158], [8.935, 7.883, 5.641], [7.305, 10.165, 7.227], [1.701, 9.796, 10.322], [3.032, 2.999, 12.147], [4.047, 4.688, 8.454], [1.264, 8.144, 6.14], [5.156, 1.198, 7.759], [0.493, 4.634, 6.04], [6.193, 7.774, 9.621], [6.882, 1.84, 11.725], [10.168, 1.139, 10.202], [9.471, 5.82, 7.787], [0.996, 1.225, 5.97], [10.416, 8.448, 5.237], [7.684, 3.267, 11.912], [2.024, 6.709, 5.894], [6.22, 2.295, 5.631], [6.49, 9.203, 6.179], [7.465, 2.416, 7.948], [5.609, 8.139, 7.034], [10.279, 7.016, 9.995], [2.268, 9.375, 5.853], [1.445, 2.846, 9.888], [5.518, 10.246, 5.444], [4.432, 5.004, 23.85], [8.891, 4.702, 16.056], [6.916, 10.253, 22.083], [8.391, 3.254, 23.469], [9.645, 6.671, 19.773], [5.603, 4.971, 20.338], [9.262, 9.27, 14.957], [1.666, 3.25, 22.084], [4.434, 8.502, 23.847], [6.913, 3.254, 22.087], [9.638, 3.262, 21.882], [4.434, 1.503, 23.847], [7.773, 10.439, 18.577], [5.801, 5.004, 22.377], [4.391, 10.255, 21.89], [6.474, 10.013, 14.097], [9.301, 5.121, 12.425], [1.666, 6.75, 22.086], [1.992, 1.498, 23.897], [9.686, 1.506, 23.836], [0.271, 3.604, 18.032], [0.553, 5.001, 22.369], [4.244, 0.808, 14.679], [7.246, 8.505, 23.898], [1.991, 4.998, 23.899], [3.075, 1.72, 19.545], [3.057, 8.45, 20.23], [5.616, 1.422, 20.126], [0.385, 4.662, 16.339], [0.556, 8.499, 22.366], [4.388, 6.756, 21.891], [0.21, 6.94, 18.052], [5.597, 8.588, 20.117], [3.491, 7.379, 18.007], [6.483, 1.484, 18.061], [0.284, 5.012, 20.329], [1.809, 8.303, 18.679], [0.556, 1.5, 22.366], [7.247, 1.502, 23.897], [7.747, 6.937, 14.028], [8.3, 8.219, 19.642], [9.396, 10.026, 19.708], [4.284, 3.399, 19.765], [1.992, 8.502, 23.897], [1.99, 0.581, 15.857], [6.915, 6.753, 22.087], [1.669, 10.251, 22.081], [10.078, 8.401, 16.467], [2.687, 10.052, 18.257], [5.223, 10.249, 18.028], [9.684, 5.006, 23.843], [9.59, 3.437, 19.675], [9.686, 8.502, 23.838], [8.392, 6.752, 23.47], [4.386, 3.259, 21.892], [9.639, 6.754, 21.882], [7.244, 5.003, 23.9], [3.137, 3.249, 23.476], [8.392, 10.252, 23.467], [5.803, 1.503, 22.376], [9.642, 10.254, 21.882], [3.138, 10.25, 23.473], [0.332, 8.506, 20.245], [7.386, 8.534, 15.021], [10.5, 9.759, 17.986], [4.394, 6.652, 19.758], [3.138, 6.749, 23.476], [5.804, 8.504, 22.375], [4.087, 10.34, 19.785], [5.371, 3.228, 18.06], [8.031, 2.715, 18.515], [6.655, 8.574, 18.321], [6.096, 5.003, 15.671], [3.239, 5.023, 19.4], [2.3, 5.601, 16.23], [5.947, 6.578, 18.274], [7.737, 4.882, 14.254], [5.685, 8.359, 16.262], [9.921, 9.49, 11.613], [10.319, 1.442, 19.962], [8.456, 5.171, 19.31], [2.216, 1.755, 14.045], [3.495, 5.566, 12.348], [3.679, 9.715, 16.223], [6.473, 1.447, 15.957], [8.166, 7.979, 16.946], [0.351, 6.756, 15.108], [1.06, 3.228, 15.264], [4.609, 6.364, 16.375], [1.356, 1.465, 17.799], [7.121, 4.669, 17.674], [10.227, 7.115, 12.109]]}, "structure_after_r2SCAN": {"cell_angstrom": [10.5, 10.5, 29.0], "elements": "O Si O O Si Si O O O O O Si O Si O Si O O Si O O O O Si Si O Si O Si O Si O O O Si Si O O Si O O O Si O Si O Si Si Si O O O Si Si O O O Si O O O O O O O Si O O O O O O O O O Hf Hf O O O O O O O O Hf O O O O O O O Hf O O O O O O Hf Hf O O O O Hf O Hf Hf O O O Hf Hf O O O O Hf O O O Hf O Hf O O O Hf Hf Hf O Hf O Hf O Hf Hf Hf Hf O O Hf O O O O Tb O O O O Tb Pr Tb O O O O Tb Pr Tb Tb", "tags": "10000011001001100010110110111100101010111001000100110000111000100000101021221112222212211222121221111221111112211112122111212222222222111122111111111111111111111111", "positions_angstrom": [[8.386, 9.445, 9.494], [5.124, 1.172, 6.122], [5.323, 3.706, 8.46], [8.865, 1.651, 5.824], [7.66, 2.62, 6.343], [10.136, 1.412, 6.795], [1.656, 7.531, 15.582], [3.436, 1.099, 10.126], [8.237, 4.099, 6.091], [4.528, 6.225, 8.466], [7.744, 7.99, 11.58], [8.641, 9.618, 7.951], [7.549, 8.554, 5.1], [6.0, 0.421, 14.287], [5.263, 6.636, 11.5], [0.167, 6.698, 8.486], [8.772, 8.165, 7.249], [3.753, 8.69, 8.927], [2.935, 10.154, 9.348], [9.89, 0.076, 7.673], [1.204, 0.864, 12.217], [6.203, 1.61, 13.095], [0.75, 8.021, 7.689], [6.657, 6.921, 10.811], [1.93, 6.281, 14.477], [2.434, 0.303, 7.985], [8.382, 9.443, 11.072], [7.46, 5.536, 10.446], [2.876, 2.628, 10.538], [3.433, 4.146, 9.884], [5.025, 7.752, 8.51], [9.002, 6.321, 5.281], [6.099, 1.805, 10.208], [10.246, 2.674, 7.823], [0.53, 0.071, 11.052], [6.013, 2.256, 8.656], [1.666, 6.627, 12.911], [3.163, 4.462, 7.062], [10.403, 2.559, 9.458], [9.394, 3.698, 9.978], [7.747, 0.325, 11.565], [3.552, 1.296, 5.741], [1.809, 5.321, 6.76], [3.598, 6.844, 14.209], [9.44, 5.14, 6.309], [1.423, 5.681, 8.313], [2.34, 0.419, 6.376], [8.458, 4.405, 11.063], [8.935, 7.883, 5.641], [7.305, 10.165, 7.227], [1.654, 9.696, 10.224], [3.161, 3.009, 12.074], [4.047, 4.688, 8.454], [1.264, 8.144, 6.14], [5.156, 1.198, 7.759], [0.493, 4.634, 6.04], [6.297, 7.799, 9.488], [6.887, 1.678, 11.624], [10.126, 1.086, 10.105], [9.471, 5.82, 7.787], [0.996, 1.225, 5.97], [10.416, 8.448, 5.237], [7.617, 3.139, 11.766], [2.024, 6.709, 5.894], [6.22, 2.295, 5.631], [6.49, 9.203, 6.179], [7.465, 2.416, 7.948], [5.609, 8.139, 7.034], [10.352, 6.944, 10.031], [2.268, 9.375, 5.853], [1.402, 2.849, 9.935], [5.518, 10.246, 5.444], [4.441, 4.114, 23.23], [8.915, 3.927, 15.776], [6.926, 9.362, 21.463], [8.4, 2.363, 22.85], [9.691, 5.779, 19.186], [5.602, 4.07, 19.65], [9.247, 7.989, 14.036], [1.676, 2.36, 21.464], [4.443, 7.612, 23.227], [6.923, 2.364, 21.467], [9.648, 2.371, 21.262], [4.444, 0.612, 23.227], [7.786, 9.588, 18.097], [5.811, 4.114, 21.757], [4.401, 9.365, 21.27], [6.417, 9.466, 13.683], [9.204, 4.994, 12.34], [1.676, 5.859, 21.466], [2.001, 0.608, 23.277], [9.696, 0.615, 23.216], [0.317, 2.793, 17.576], [0.562, 4.11, 21.749], [4.406, 0.406, 14.551], [7.255, 7.614, 23.278], [2.0, 4.107, 23.279], [2.981, 0.811, 18.926], [3.048, 7.598, 19.531], [5.546, 0.54, 19.603], [0.4, 4.047, 15.971], [0.565, 7.609, 21.747], [4.397, 5.865, 21.272], [0.245, 5.964, 17.386], [5.589, 7.715, 19.543], [3.329, 6.324, 17.369], [6.488, 0.625, 17.663], [0.34, 4.169, 19.743], [1.798, 7.454, 17.966], [0.566, 0.609, 21.746], [7.256, 0.612, 23.277], [6.848, 6.029, 13.647], [8.349, 7.314, 18.964], [9.46, 9.137, 19.082], [4.138, 2.488, 19.203], [2.001, 7.611, 23.278], [1.965, -0.219, 15.103], [6.925, 5.862, 21.468], [1.678, 9.36, 21.461], [10.028, 7.421, 15.8], [2.68, 9.183, 17.53], [5.226, 9.433, 17.491], [9.694, 4.115, 23.223], [9.616, 2.564, 19.13], [9.696, 7.611, 23.218], [8.402, 5.861, 22.851], [4.396, 2.368, 21.272], [9.648, 5.864, 21.262], [7.254, 4.112, 23.28], [3.146, 2.359, 22.856], [8.402, 9.361, 22.848], [5.813, 0.612, 21.756], [9.651, 9.363, 21.262], [3.148, 9.359, 22.853], [0.378, 7.612, 19.597], [7.166, 7.762, 14.417], [10.488, 8.86, 17.3], [4.333, 5.776, 19.139], [3.148, 5.859, 22.856], [5.814, 7.613, 21.755], [4.025, 9.473, 19.164], [5.237, 2.257, 17.552], [7.964, 1.868, 18.178], [6.648, 7.783, 17.774], [6.004, 3.966, 15.407], [3.152, 4.145, 18.901], [2.421, 4.814, 15.083], [5.88, 5.816, 17.698], [7.624, 4.062, 14.067], [5.665, 7.667, 15.775], [9.937, 9.422, 11.576], [10.345, 0.532, 19.33], [8.472, 4.307, 18.872], [2.464, 1.431, 13.839], [3.5, 5.479, 12.074], [3.63, 8.923, 15.495], [6.833, 0.772, 15.624], [8.089, 7.309, 16.259], [0.167, 5.766, 14.752], [1.111, 2.403, 15.154], [4.65, 5.619, 15.739], [1.255, 0.621, 17.106], [6.896, 3.791, 17.46], [10.101, 7.004, 12.246]]}, "notes_on_the_results": {"known_limit": "Where our DFT code holds a lanthanide's 4f shell in the core, it uses pslibrary's PAW files with an added f projector. That projector was set by agreement with VASP, so a repeat in VASP isn't wholly independent. "}, "run_times": ["melt and quench of 2 cells with the learned potential PET-MAD, 64 runs (164 atoms): 2,642 to 5,636 s each on 4 vCPUs (AMD EPYC, Intel Xeon).", "r²SCAN relaxation in our DFT code, 128 runs (164 atoms): 145 to 1,518 s each on 16 vCPUs (AMD EPYC, Intel Xeon).", "HSE06 single point in our DFT code, 4 runs (164 atoms): 459 to 726 s each on 16 vCPUs (AMD EPYC)."]}